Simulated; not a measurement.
{"formula": "Fe4Al13", "space_group": "C2/m", "property": "relaxed structure and ground state", "method": {"name": "LDA", "program": "dft", "in_general": "The crystal is relaxed with density functional theory in a plane-wave PAW code, using LDA, the local density approximation, with spin. DFT starts from a learned potential's guess (PET-MAD or PET-OMat) where that lies near the starting structure, and from the starting structure too where the guess goes far. A few collinear magnetic orders are tried wherever a moment survives, and the relaxation keeps the starting symmetry unless such an order lowers it. All this is at 0 K, for perfectly ordered crystals, without zero-point energy, spin–orbit coupling, a Hubbard U or long-range dispersion forces.", "caveats": ["Its PAW files were made for PBE, and in tests two programs' LDA formation energies typically differed by 0.01 eV per atom, and by 0.02 in oxides."]}, "values": {"volume_Å3_per_atom": 13.66, "density_g_per_cm3": 4.11, "formation_energy_eV_per_atom": -0.353, "band_gap_eV": 0.0, "magnetic_order": "none"}, "structure": {"cell": {"a": 15.17, "b": 7.887, "c": 12.221, "beta": 107.67}, "sites": [["Fe", "4i", 0.0978, 0, 0.5147], ["Fe", "4i", 0.0986, 0, 0.8764], ["Fe", "4i", 0.4093, 0, 0.5122], ["Fe", "4i", 0.4147, 0, 0.1169], ["Fe", "8j", 0.1802, 0.2934, 0.2222], ["Al", "2a", 0, 0, 0], ["Al", "4h", 0, 0.2499, 0.5], ["Al", "4i", 0.0217, 0, 0.6698], ["Al", "4i", 0.1768, 0, 0.2191], ["Al", "4i", 0.1958, 0, 0.7276], ["Al", "4i", 0.259, 0, 0.5386], ["Al", "4i", 0.263, 0, 0.9642], ["Al", "4i", 0.412, 0, 0.7116], ["Al", "4i", 0.4262, 0, 0.9197], ["Al", "4i", 0.4355, 0, 0.3272], ["Al", "8j", 0.0076, 0.2335, 0.1698], ["Al", "8j", 0.1319, 0.2117, 0.3904], ["Al", "8j", 0.137, 0.2183, 0.0221], ["Al", "8j", 0.178, 0.2808, 0.8344], ["Al", "8j", 0.1853, 0.2826, 0.6107]], "relaxed_in": "LDA", "starting_structure": "a calculated one from the Materials Project", "before_relaxation": {"space_group": "C2/m", "cell": {"a": 15.302, "b": 7.987, "c": 12.301, "beta": 107.75}, "sites": [["Fe", "4i", 0.0967, 0, 0.5145], ["Fe", "4i", 0.0979, 0, 0.8763], ["Fe", "4i", 0.4092, 0, 0.5121], ["Fe", "4i", 0.4154, 0, 0.118], ["Fe", "8j", 0.1806, 0.2944, 0.2231], ["Al", "2a", 0, 0, 0], ["Al", "4h", 0, 0.251, 0.5], ["Al", "4i", 0.0206, 0, 0.6709], ["Al", "4i", 0.1748, 0, 0.2184], ["Al", "4i", 0.1942, 0, 0.7283], ["Al", "4i", 0.2599, 0, 0.544], ["Al", "4i", 0.263, 0, 0.9627], ["Al", "4i", 0.4147, 0, 0.7135], ["Al", "4i", 0.426, 0, 0.9202], ["Al", "4i", 0.434, 0, 0.3266], ["Al", "8j", 0.0072, 0.2342, 0.1689], ["Al", "8j", 0.1318, 0.2133, 0.3906], ["Al", "8j", 0.1376, 0.2186, 0.0223], ["Al", "8j", 0.1778, 0.2797, 0.8352], ["Al", "8j", 0.1853, 0.2827, 0.6111]]}}, "notes_on_the_results": {"notes": ["Relaxed Fe₄Al₁₃: space group C2/m, 51 atoms in the primitive cell, 13.66 Å³ per atom, 4.11 g/cm³", "Neighbours: Fe1 and Fe3 have 10 Al at 2.37 to 2.73 Å and 1 Fe at 2.86 to 2.88 Å. Fe2 has 10 Al at 2.40 to 2.67 Å. Fe4 has 11 Al at 2.41 to 2.82 Å. Fe5 has 9 Al at 2.31 to 2.56 Å. Al1 has 2 Fe at 2.43 Å and 8 Al (4 at 2.65 and 4 at 2.75 Å). Al2 has 4 Fe at 2.44 Å and 8 Al (4 at 2.74, 2 at 2.81 and 2 at 2.84 Å). Al3 has 3 Fe (1 at 2.43, 1 at 2.44 and 1 at 2.50 Å) and 7 Al at 2.52 to 2.82 Å. Al4, Al6 and Al7 have 2 Fe at 2.31 to 2.48 Å and 10 Al at 2.62 to 3.07 Å. Al5 and Al9 have 4 Fe at 2.42 to 2.67 Å and 7 Al at 2.49 to 2.76 Å. Al8 has 4 Fe (1 at 2.43, 2 at 2.44 and 1 at 2.82 Å) and 7 Al at 2.49 to 2.63 Å. Al10 has 3 Fe (1 at 2.41, 1 at 2.49 and 1 at 2.57 Å) and 7 Al at 2.50 to 2.84 Å. Al11 has 3 Fe (1 at 2.40, 1 at 2.50 and 1 at 2.54 Å) and 9 Al at 2.63 to 3.07 Å. Al12, Al14 and Al15 have 3 Fe at 2.41 to 2.73 Å and 9 Al at 2.58 to 3.02 Å. Al13 has 3 Fe (1 at 2.41, 1 at 2.42 and 1 at 2.76 Å) and 9 Al at 2.60 to 3.05 Å.", "Formation energy: −0.353 eV per atom, from hcp Fe (space group P6_3/mmc; LDA puts this form 160 meV per atom lower than bcc Fe) and fcc Al (space group Fm-3m).", "Magnetism: no moments. No lower state came from starting with parallel or opposed spins.", "Band gap (LDA): none, so it is a metal. The density of states at the Fermi level, averaged over about 0.1 eV, is 0.32 per eV per atom."]}, "run_times": {"this_calculation": ["The learned potential PET-OMat, first guess at the structure, which DFT may not use (51 atoms): 12 s on 4 vCPUs (AMD EPYC).", "LDA single point, 32 runs: from 10 s (51 atoms, 60 k-points, light settings) to 1.9 min (51 atoms, 64 k-points, spin-polarised, light settings) on 16 vCPUs, summing to 22 min.", "LDA relaxation (51 atoms, 72 k-points, 5 steps): 46 s on 16 vCPUs (AMD EPYC).", "LDA single point with band energies (51 atoms, 72 k-points, bands at 112 k-points): 49 s on 16 vCPUs (AMD EPYC).", "Together these used 6.3 vCPU-hours."]}}